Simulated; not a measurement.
{"formula": "ZnP2", "space_group": "P4_32_12", "property": "point defect", "of": {"defect": "N on P's site", "site": ["P", "8b", 0.0087, 0.0178, 0.374]}, "method": {"name": "r²SCAN supercell at one k-point, searched from several starting structures in PBEsol, corrected for its size, and set against HSE06's band edges", "program": "VASP 6.6.1, with our DFT code for the band edges and the permittivity, and pydefect 0.10.1 for the correction", "known_error": "This sort of defect wasn't checked systematically, but donors' levels deeper than 0.1 eV were 0.4 eV from measured ones on average, and anion vacancies' 0.6 eV; formation energies were 0.5 eV off for Schottky and Frenkel pairs, nearly all in halides, and a like calculation of neutral oxygen vacancies was 0.8 eV off."}, "notes": ["N₂ is taken as no richer than at 1000 K and 1 bar, and all else is at 0 K.", "The remaining notes are on the crystal's structure and ground state.", "The gap in r²SCAN is typically 20 to 30% too narrow, by our tests."], "caution": "Some of these results are doubtful; see the notes after them.", "values": {"host_band_gap_eV": 2.15, "stable_charges": [0], "transition_levels": [], "formation_energy_with_fermi_level_at_valence_band_top_eV": {"+1": 1.97, "0": 1.7, "-2": 6.19}, "formation_energy_with_fermi_level_in_mid_gap_eV": 1.7, "growth_for_these_energies": {"favours_the_defect": "most", "chemical_potentials_from_elements_at_0_K_eV": {"N": -1.03, "P": -0.4}, "in_equilibrium_with": ["N₂ gas at 1000 K and 1 bar", "solid Zn₃P₂ from the Materials Project"]}}, "structure": {"cell": {"a": 5.059, "c": 18.432}, "sites": [["Zn", "8b", 0.1374, 0.3457, 0.1991], ["P", "8b", 0.0087, 0.0178, 0.374], ["P", "8b", 0.1808, 0.6967, 0.441]], "relaxed_in": "r²SCAN", "starting_structure": "a measured one from the Crystallography Open Database"}, "ground_state": {"method": "r²SCAN", "program": "our DFT code", "energy_above_hull_meV_per_atom": 0, "magnetic_order": "none"}, "notes_on_the_results": {"notes": ["Charges from +2 to −2 were calculated, in a supercell of 96 atoms whose images lie 10.1 Å apart. There, at one mean-value k-point, away from Γ, VASP relaxed 17 defect structures with PBEsol, and then, with r²SCAN, the best at each charge that the defect held. A relaxation stops, often at its first step in the second functional, once it is predicted to gain under 4 meV more in the first or 8 meV in the second, and that gain is counted. One that runs out of steps may have up to 50 meV left. The size correction (after Kumagai and Oba) uses a static permittivity of 9.5 to 10.2 by axis. Of two sites it is on the one that is lowest at a charge of 0, by 0.21 eV in PBEsol. Its other charges were started only there, and on another site its levels may differ.", "Aligned by the mean electrostatic potential, HSE06's valence-band top lies 0.30 eV below r²SCAN's, and its conduction-band bottom 0.20 eV above r²SCAN's, whose gap is 1.65 eV with the supercell's settings. Unless it is said below, a deep level stays put while those edges move, so its depth changes by that edge's shift.", "The defect is neutral at every Fermi level, with no level in the gap. No positive state was found to be stable in the gap (though the crossing (+1/0) lies only 0.28 eV inside the valence band). No negative state was found to be stable in the gap (though the crossing (0/−2) lies only 0.10 eV inside the conduction band).", "At a charge of 0, it has 2 P at 1.77 to 1.81 Å and 2 Zn at 2.21 Å, where P had 2 P at 2.17 to 2.22 Å and 2 Zn at 2.38 Å.", "At a charge of −2 it or the atoms near it can rearrange, but the best such structure that was found misses being stable by 0.20 eV where it comes nearest: it has 1 P at 1.65 Å and 2 Zn at 1.98 Å, where P had 2 P at 2.17 to 2.22 Å and 2 Zn at 2.38 Å (of which 1 P is now 2.95 Å away), and lies 0.7 Å off the site.", "With the Fermi level at the valence-band top, the formation energy is 3.02 eV at a charge of +2. By these runs that charge is never stable, and in a larger cell the defect may not keep it.", "At a charge of +1, where it isn't stable, the last carriers may be the band's own, which only so small a cell holds near the defect. An electron that might trap itself beside it wasn't sought. Only the nearest neighbours are listed, so longer bonds may be left out."]}, "run_times": {"this_property": ["Our DFT code, r²SCAN single point (24 atoms, 32 k-points): 16 s on 4 vCPUs (AMD EPYC).", "Our DFT code, HSE06 single point with band energies (24 atoms, 36 k-points, bands at 1 k-point): 2.8 min on 16 vCPUs (AMD EPYC).", "Our DFT code, r²SCAN single point with band energies (24 atoms, 36 k-points, bands at 4 k-points): 17 s on 4 vCPUs (AMD EPYC).", "Our DFT code, r²SCAN DFPT Γ-point phonons, permittivity and Born charges with their ground state (24 atoms, 32 k-points, further k-points of its own for the field's response): 2.4 min on 16 vCPUs (AMD EPYC).", "pydefect, finite-size charge corrections, 17 runs: 2 to 3 s each on 4 vCPUs (AMD EPYC), summing to 42 s.", "Its runs, timed or not, include those on the perfect crystal, and any on an element, but not those behind its hull of competing phases."]}}